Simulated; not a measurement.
{"title": "A matched pair for the selective deposition of Mo: Mo(NMe₂)₄, with BuSH as the inhibitor, on Mo(110) and on SiO₂", "precursor": "Mo(NMe₂)₄ [tetrakis(dimethylamido)molybdenum]", "inhibitor": "BuSH [butanethiol]", "co-reactant": "H₂ [hydrogen]", "series": ["Selective deposition: each precursor, after BuSH [butanethiol], on two surfaces. The first is bare Mo(110), and the second is amorphous SiO₂ with 4.1 OH per nm²", "Selective deposition: Mo(NMe₂)₄ [tetrakis(dimethylamido)molybdenum], after each inhibitor, on two surfaces. The first is bare Mo(110), and the second is amorphous SiO₂ with 4.1 OH per nm²"], "method": "Plane-wave PAW DFT, on periodic slabs. Learned potentials quenched any glass and proposed the poses and paths, and r²SCAN+rVV10 refined the lowest, so it gives the structures, bond lengths and charges. The other functionals' energies are single points on those structures, with hybrids only where the slab has a gap. A lower pose or path may exist, and only a few sorts of first reaction were searched. On a layer those were up to three sorts at what is left of the surface, and one attack on the inhibitor.", "known_errors": "Such calculations failed our test of whether they predict a measured selectivity. A kinetic rule, which we fixed beforehand, turned their energies into a call of growth on one surface, on the other, or with no selectivity. It was right for 22 of 50 published cases (44%), where always saying “no selectivity” is right for 25. Of the 25 selective cases it got 6 and had 3 backwards, and it called 9 of the other 25 selective. Where all the functionals agreed it was right for 19 of 38. On 24 further cases it got 11, as does that same guess. This tests the slabs, the energies and that rule together, and says nothing of any one energy's accuracy. The simpler comparisons of rates that are given here weren't tested themselves, and neither they nor the methods' agreement should be read as a forecast of whether or where a film grows. Each surface is one small, ideal patch, which is taken to stay as it is. A rate is that of the most reactive site that was found, however scarce, so a face with few such sites can seem as reactive as one with many. Steps, grain boundaries, dirt, later reactions, the precursor's decomposition in the gas and the growth of nuclei are left out, so a ratio of first steps' rates isn't a film's selectivity. This method's transition states missed our check against measurements: r²SCAN+rVV10 put 18 of 19, mostly of small molecules on silicon and metals, lower against the gas than experiments do, and was off by 0.38 eV on average (76% of their mean size, or 3.7 decades in a rate at 250 °C), and rev-vdW-DF2 by 0.30 eV (59%). A second check judged r²SCAN+rVV10's mean errors by pass marks that we fixed beforehand. Its measurements are mostly of small molecules, and its desorptions mostly of weakly bound ones, near 200 K. The 55 free-energy barriers to desorption from metals were 22% off, mostly too high, which passes, but is no better than guessing one value for all (rev-vdW-DF2 was 30% off, mostly too low, and misses). Without Au and Ag r²SCAN+rVV10's error is 32%, which would miss. The 31 on bare oxides and graphite were 18% off, which passes (rev-vdW-DF2 was 29% off, and misses). The 20 prefactors of desorption were 1.5 decades off, mostly too high, which only just passes, but is no better than guessing one value for all. The 16 free-energy barriers to a first reaction on metals were 26% off, mostly too low, which misses (rev-vdW-DF2 was 26% off, mostly too low, and misses). The 14 free-energy barriers to a layer's decomposition on metals were 51% off, mostly too high, which misses, and is no better than guessing one value for all (rev-vdW-DF2 was 50% off, and misses). The worst was four times too high, in a perfect layer that left its fragments no free site, and 3 more layers gave no value. The 10 chances that a precursor reacts at a collision were 4.2 decades off, too high in 8, which misses, and is no better than guessing one value for all (rev-vdW-DF2 was 4.0 decades off, too high in 8, and misses). About half of those references are our estimates from the dose that saturates a face, whereas the calculation is for its best site. The 12 chances that H₂ or CH₄ reacts at a collision with a metal were 1.6 decades off, too high in 12, which passes (rev-vdW-DF2 was 1.0 decades off, too high in 10, and passes). The 43 full layers' densities were 27% off, which misses. On metals the outcome was right for 42 of 43 molecules that react on heating, and 18 of 27 that leave whole, which misses. Another 5 of its slowest cases hadn't ended. No rate was checked for a precursor of Mo, Ru or Hf, on a native oxide, or for any precursor on a layer. The SiO₂ slab isn't in its lowest form. The values here count from the slab as it was prepared, unless they say otherwise.", "definitions": "Energies are electronic ones, in eV, with no zero-point term. A binding energy, a top and a reaction energy count from the surface and the molecule apart, and are negative where they lie lower. A reaction's top is its highest saddle, or what stands in for one, and its products may lie higher still. Its barrier is that top above the whole molecule's bound state, as it's given. No barrier was searched between that state and the gas or a path's start, so the desorption barrier is taken as the binding's size. A reaction's values are those of the site where its path was followed, and its product may lie lower at another. A table of the fastest reaction's rates takes each method's own fastest at each temperature. But on a layer each reaction's way in from the gas was followed too, and gives the top where it's the harder step. A layer's loss counts from the intact layer, with any co-reactant apart. It's that of one of the better-held molecules, so a weaker one may go sooner, and the last ones later. A method that has no value for it is given r²SCAN+rVV10's in the fates. Those and the uptakes are a freshly dosed layer's, before any co-reactant. A star marks what is bound to the surface, and ·H a molecule or ligand that has taken up a hydrogen.", "rates": {"about": "Rates are by transition-state theory, from each named method's energies on r²SCAN+rVV10's structures, with a value for each temperature. The spread is the range of the methods' logarithms. rev-vdW-DF2 and optB88-vdW are close kin, so their agreement shows little. Gases are ideal, with their translation, rigid rotation, symmetry number and spin. Calculated vibrations are r²SCAN+rVV10's harmonic ones, of the whole molecule and of the surface's light atoms that it engages. A small imaginary one counts as real, and any under 50 cm⁻¹ is raised to that. Estimated vibrations come from a rule of ours, which turns a gas's rigid motions into soft vibrations and is fitted to calculated ones, so their prefactors are only typical ones. On 919 calculated states, most of them outside that fit, it misses the free energy's thermal part by 12% on average (about 13-fold in a rate at 280 °C), and by far more with bulky ligands, so it's shifted to match a like calculated state where there is one. For a bulky precursor that is bonded or reacting on an insulator's layer, that shift instead comes from fits of ours to how tightly its structure is held, made on about 4,000 calculated states. With each face left out in turn, they miss those states' thermal part by 5% on average (about threefold in a rate at 250 °C). They're less sure in the most crowded states, and at a top that is no saddle. On a conductor's layer the same fits are used, and are less sure, since they were made on insulators. They're corrected there by half of their mean miss on the clean face, for that precursor or else for others. Every site is taken to cover 0.2 nm², to match the calculated one, to ignore its neighbours and to trap each molecule that strikes it while it's empty. Desorption follows from that by detailed balance. “At once” marks a constant over kT/h, about 10¹³ s⁻¹, where this theory fails and no spread is given. A reaction's rate is how fast an unreacted site is converted for good, if that were its only reaction. A product can fall back until its by-product leaves, or until a further step uses it up, which is assumed to take a second. Only the time that a site spends unreacted is counted, so a rate can exceed that step's. A reaction with no barrier, whose product lies below the bound molecule, is taken straight from the gas, with no wait as that molecule, so its rate is an upper limit. A layer's group that leaves as a molecule counts as lost only once it's in the gas. An H atom that splits off an arriving molecule on a metal is assumed not to return. The rate includes the wait for a molecule, so it can't exceed the collisions, and methods that all reach that limit may still differ on the barrier. Tunnelling, other conformers and a weakly bound molecule's free gliding are left out, so the spread isn't the whole error. These are single steps on an ideal face, and not rates of growth.", "celsius": [150, 250, 350], "pressures_Pa": {"precursor": 10, "inhibitor": 100, "co-reactant": 100}}, "surfaces": {"Mo(110)": {"is": "bare Mo(110)", "work_function_eV": {"r²SCAN+rVV10": 4.74}}, "SiO₂": {"is": "amorphous SiO₂ with 4.1 OH per nm²", "note": "This is one patch of 1.5 nm² of one glass, whose sites differ from each other and from other patches'. It has strained small rings, and hollows about 5 Å deep.", "slab's_band_edges_from_the_vacuum_eV": {"r²SCAN+rVV10": {"highest_filled": -8.15, "lowest_empty": -1.93}, "HSE06-D3(BJ)": {"highest_filled": -9.09, "lowest_empty": -1.75}}}}, "precursor_on_the_clean_surfaces": {"Mo(110)": {"cell": "1.12 nm², 64 atoms before the gas, 3×3 k-points and 510 eV", "doubts": ["Some of these results are doubtful; see the notes after them."], "whole_molecule": {"held_by": "4 bonds between its Mo and the face's Mo and 3 bonds between its N and the face's Mo", "shortest_distances_Å": {"its Mo to the face's Mo": 2.58, "its N to the face's Mo": 2.17}, "its_most_stretched_bond": "Mo–N, by 21%", "bader_charge_of_the_bound_molecule_e": -1.09, "binding_energy_eV": {"r²SCAN+rVV10": -4.32, "rev-vdW-DF2": -3.89, "optB88-vdW": -3.87, "spread": "0.45 eV (10%)"}, "vibrations": "calculated", "desorption": {"log10_prefactor_per_second_at_250_C": 22.2, "log10_rate_constant_per_second": {"r²SCAN+rVV10": [-28.9, -19.1, -12.5], "rev-vdW-DF2": [-23.8, -15.0, -9.1], "optB88-vdW": [-23.6, -14.8, -8.9], "spread": [5.3, 4.3, 3.6]}}}, "fastest_reaction_by_r²SCAN+rVV10_at_250_C": {"equation": "Mo(NMe₂)₄ → C₈H₂₃MoN₄* + H*, by C–H scission", "doubts": ["Some of these results are doubtful; see the notes after them."], "sort": "scission of one of its C–H bonds", "lengths_at_its_top_Å": {"C–H, parting": 1.52}, "bader_charge_of_the_gas's_atoms_at_its_end_e": -1.89, "reaction_energy_eV": {"r²SCAN+rVV10": -5.67, "rev-vdW-DF2": -5.12, "optB88-vdW": -4.99, "spread": "0.68 eV (12%)"}, "vibrations": "calculated and estimated", "log10_prefactor_per_second_at_250_C": 13.0, "notes_on_the_results": {"doubts": ["Its reaction energy is that of a lower form of the product, to which no way was calculated."]}}, "other_reactions": [{"equation": "Mo(NMe₂)₄ → Mo(NMe₂)₃* + NMe₂*", "doubts": ["Some of these results are doubtful; see the notes after them."], "r²SCAN+rVV10": {"reaction_energy_eV": -5.16}, "notes_on_the_results": {"doubts": ["One of its bonds parts where no saddle was located, so its saddle is that of another stage."]}}], "notes_on_the_results": {"doubts": ["The bound molecule has a bond far longer than in the gas (Mo–N, by 21%), so it's only loosely called whole."]}}, "SiO₂": {"cell": "1.45 nm², 101 atoms before the gas, 1×1 k-points and 540 eV", "whole_molecule": {"held_by": "2 hydrogen bonds between its N and the face's H", "shortest_distances_Å": {"its N to the face's H": 1.6}, "bader_charge_of_the_bound_molecule_e": 0.19, "binding_energy_eV": {"r²SCAN+rVV10": -1.38, "rev-vdW-DF2": -1.27, "optB88-vdW": -1.58, "HSE06-D3(BJ)": -1.42, "ωB97M-V": -1.3, "spread": "0.31 eV (22%)"}, "vibrations": "calculated", "desorption": {"log10_prefactor_per_second_at_250_C": 19.6, "log10_rate_constant_per_second": {"r²SCAN+rVV10": [4.1, 7.1, 9.1], "rev-vdW-DF2": [5.4, 8.1, 10.0], "optB88-vdW": [1.8, 5.2, 7.5], "HSE06-D3(BJ)": [3.7, 6.7, 8.8], "ωB97M-V": [5.1, 7.9, 9.8], "spread": [3.6, 2.9, 2.5]}}}, "fastest_reaction_by_r²SCAN+rVV10_at_250_C": {"equation": "O–H* + Mo(NMe₂)₄ → O–Mo(NMe₂)₃* + HNMe₂", "doubts": ["Some of these results are doubtful; see the notes after them."], "sort": "exchange of its NMe₂ with the face's O–H", "reaction_energy_with_the_by_product_in_the_gas_eV": {"r²SCAN+rVV10": -1.19, "rev-vdW-DF2": -1.06, "optB88-vdW": -1.35, "HSE06-D3(BJ)": -1.28, "ωB97M-V": -1.29, "spread": "0.29 eV (24%)"}, "desorption_barrier_of_the_by_product_eV": {"r²SCAN+rVV10": 0.58, "rev-vdW-DF2": 0.45, "optB88-vdW": 0.6, "HSE06-D3(BJ)": 0.39, "ωB97M-V": 0.6, "spread": "0.21 eV (36%)"}, "vibrations": "calculated", "notes_on_the_results": {"doubts": ["No barrier was found on the path to its product, so its rate is an upper limit."]}}}}, "inhibitor_on_the_clean_surfaces": {"Mo(110)": {"cell": "1.12 nm², 64 atoms before the gas, 3×3 k-points and 510 eV", "whole_molecule": {"held_by": "2 bonds between its S and the face's Mo", "shortest_distances_Å": {"its S to the face's Mo": 2.42}, "bader_charge_of_the_bound_molecule_e": -0.24, "binding_energy_eV": {"r²SCAN+rVV10": -2.05, "rev-vdW-DF2": -1.85, "optB88-vdW": -1.84, "spread": "0.21 eV (10%)"}, "vibrations": "calculated", "desorption": {"log10_prefactor_per_second_at_250_C": 18.1, "log10_rate_constant_per_second": {"r²SCAN+rVV10": [-5.5, -0.9, 2.1], "rev-vdW-DF2": [-3.1, 1.0, 3.7], "optB88-vdW": [-2.9, 1.1, 3.8], "spread": [2.6, 2.0, 1.7]}}}, "fastest_reaction_by_r²SCAN+rVV10_at_250_C": {"equation": "BuSH → SBu* + H*, by S–H scission", "sort": "scission of its S–H bond", "lengths_at_its_top_Å": {"S–H, parting": 1.41}, "bader_charge_of_the_gas's_atoms_at_its_end_e": -1.1, "vibrations": "calculated", "log10_prefactor_per_second_at_250_C": 12.3}, "other_reactions": [{"equation": "BuSH → C₄H₉S* + H*"}, {"equation": "BuSH → C₄H₉S* + H*, by C–H scission"}]}, "SiO₂": {"cell": "1.45 nm², 101 atoms before the gas, 1×1 k-points and 540 eV", "whole_molecule": {"held_by": "2 hydrogen bonds between its S and the face's H", "shortest_distances_Å": {"its S to the face's H": 2.17}, "bader_charge_of_the_bound_molecule_e": 0.09, "binding_energy_eV": {"r²SCAN+rVV10": -0.94, "rev-vdW-DF2": -0.9, "optB88-vdW": -1.14, "HSE06-D3(BJ)": -1.03, "ωB97M-V": -0.94, "spread": "0.24 eV (26%)"}, "vibrations": "calculated", "desorption": {"log10_prefactor_per_second_at_250_C": 17.4, "log10_rate_constant_per_second": {"r²SCAN+rVV10": [7.6, 9.5, 10.8], "rev-vdW-DF2": [8.1, 9.9, 11.1], "optB88-vdW": [5.2, 7.5, 9.1], "HSE06-D3(BJ)": [6.5, 8.6, 10.0], "ωB97M-V": [7.6, 9.5, 10.8], "spread": [2.9, 2.4, 2.0]}}}, "fastest_reaction_by_r²SCAN+rVV10_at_250_C": {"equation": "OH* + BuSH → SBu* + H₂O", "sort": "condensation of its S–H with the face's O–H group", "lengths_at_its_top_Å": {"S–H, parting": 1.68, "Si–O, parting": 1.74, "H–O, forming": 1.16, "Si–S, forming": 2.47}, "desorption_barrier_of_the_by_product_eV": {"r²SCAN+rVV10": 0.2, "rev-vdW-DF2": 0.06, "optB88-vdW": 0.13, "HSE06-D3(BJ)": 0.06, "ωB97M-V": 0.17, "spread": "0.14 eV (70%)"}, "vibrations": "calculated", "log10_prefactor_per_second_at_250_C": 11.9}, "other_reactions": [{"equation": "BuSH → SBu* + H*, by S–H scission, opening one of the face's Si–O bonds", "notes_on_the_results": {"doubts": ["At 250 °C its product mostly falls back.", "A path with a saddle 0.12 eV lower was passed over, for its poorer product or its other stages."]}}]}}, "inhibitor_layers": {"Mo(110)": {"form": "a layer of C₄H₉S from BuSH, held by S–Mo bonds (BuSH → C₄H₉S* + ½ H₂)", "molecules_in_the_cell": 9, "molecules_per_nm2": 5.9, "height_Å": 7.8, "bonds_to_the_face": {"S–Mo": {"for_each_molecule": 3.0, "mean_Å": 2.52}}, "share_of_the_face_hidden_from_above": 1.0, "widest_opening_from_above_Å": 0.0, "widest_opening_with_one_missing_Å": 0.5, "energy_of_adding_the_first_eV": {"r²SCAN+rVV10": -3.02, "rev-vdW-DF2": -2.81, "optB88-vdW": -2.8, "spread": "0.22 eV (7%)"}, "loss_by_heat": {"equation": "C₄H₉S* → C₄H₉* + S*", "doubts": ["Some of these results are doubtful; see the notes after them."], "reaction_energy_eV": {"r²SCAN+rVV10": -0.21, "rev-vdW-DF2": -0.24, "optB88-vdW": -0.14, "spread": "0.10 eV (48%)"}, "vibrations": "calculated and estimated", "notes_on_the_results": {"doubts": ["By r²SCAN+rVV10 at 250 °C its product mostly falls back, so its rate of crossing is an upper limit on its decomposing by this path.", "In C₄H₉S* → C₄H₉* + S* nothing was followed to the gas. Its products were reached by no joined path, and may still lie far above their lowest places. So the molecule may decompose nearly as fast as it crosses that top.", "Its reaction energy is that of a lower form of the product, to which no way was calculated.", "The layer is crowded, in that its weakest molecule gains 0.7 eV less than a lone one in r²SCAN+rVV10. Any one molecule's loss can relieve that, so a fast loss may only thin the layer."]}}, "loss_by_H₂": {"equation": "C₄H₉S* + H₂ → BuSH + H*", "doubts": ["Some of these results are doubtful; see the notes after them."], "reaction_energy_with_the_by_product_in_the_gas_eV": {"r²SCAN+rVV10": 1.88, "rev-vdW-DF2": 1.78, "optB88-vdW": 2.0, "spread": "0.22 eV (12%)"}, "vibrations": "calculated", "log10_rate_per_molecule_per_second": {"r²SCAN+rVV10": [-17.1, -10.2, -5.9], "rev-vdW-DF2": [-13.7, -7.8, -4.8], "optB88-vdW": [-15.5, -9.7, -6.6], "spread": [3.4, 2.4, 1.8]}, "notes_on_the_results": {"doubts": ["Its path passes through a minimum at -1.18 eV in r²SCAN+rVV10, and its rate includes the wait there, with another state's vibrations standing in for that minimum's.", "Its saddle is that of one stage of the reaction, and wasn't joined to the reactants and the product, so a higher one may lie on the way.", "The saddle relaxes back to a split H₂, whose energy is known only in r²SCAN+rVV10. The other methods' rates shift that by their median difference in 35 like losses on this face.", "This is of H₂'s binding. No bound state of the whole molecule was found.", "The layer is crowded, in that its weakest molecule gains 0.7 eV less than a lone one in r²SCAN+rVV10. Any one molecule's loss can relieve that, so a fast loss may only thin the layer."]}}}, "SiO₂": {"form": "a layer of C₄H₉S from BuSH, held by S–Si bonds, in place of some of the face's OH (BuSH + OH* → C₄H₉S* + H₂O)", "molecules_in_the_cell": 5, "molecules_per_nm2": 3.4, "height_Å": 3.5, "bonds_to_the_face": {"S–Si": {"for_each_molecule": 1.0, "mean_Å": 2.11}}, "share_of_the_face_hidden_from_above": 0.94, "widest_opening_from_above_Å": 1.6, "widest_opening_with_one_missing_Å": 2.4, "face's_protons_left_in_the_cell": {"O–H": 1}, "energy_of_adding_the_first_eV": {"r²SCAN+rVV10": 0.24, "rev-vdW-DF2": 0.19, "optB88-vdW": 0.06, "HSE06-D3(BJ)": 0.06, "ωB97M-V": 0.2, "spread": "0.18 eV (75%)"}, "notes_on_the_results": {"doubts": ["By r²SCAN+rVV10 this form wouldn't be taken up in 100 s at 100 Pa and then stay for a second, between 100 and 300 °C, so the layer may not form.", "At 200 °C, with the inhibitor at 100 Pa and what it gives off at 0.1 Pa, this layer's free energy is about 1.7 eV a cell above that of the clean face, by r²SCAN+rVV10 and a lone molecule's thermal terms. So it would fill only with more of the inhibitor, or less of that gas."]}}}, "precursor_on_a_full_layer": {"Mo(110)": {"note": "These take the layer as given, though r²SCAN+rVV10 doesn't show it to stay at 150 or 250 or 350 °C.", "cell": "1.54 nm², with 214 atoms in the slab and its layer, 2×2 k-points and a cutoff of 510 eV", "whole_molecule": {"held_by": "no bond or hydrogen bond, going by distances", "shortest_distances_Å": {"its H to an inhibitor's H": 2.14}, "height_of_its_Mo_above_the_undisturbed_layer's_highest_heavy_atom_Å": 4.3, "bader_charge_of_the_bound_molecule_e": 0.03, "binding_energy_eV": {"r²SCAN+rVV10": -0.45, "rev-vdW-DF2": -0.41, "optB88-vdW": -0.65, "spread": "0.24 eV (53%)"}, "vibrations": "estimated", "desorption": {"log10_rate_constant_per_second": {"r²SCAN+rVV10": ["at once", "at once", "at once"], "rev-vdW-DF2": ["at once", "at once", "at once"], "optB88-vdW": [12.2, "at once", "at once"]}}}}, "SiO₂": "It wasn't calculated, since this layer isn't shown to stay at any of these temperatures, by any of the methods."}, "precursor_on_a_layer_with_one_molecule_missing": {"Mo(110)": {"note": "These take the layer as given, though r²SCAN+rVV10 doesn't show it to stay at 150 or 250 or 350 °C.", "cell": "1.54 nm², with 200 atoms in the slab and its layer, 2×2 k-points and a cutoff of 510 eV", "whole_molecule": {"held_by": "no bond or hydrogen bond, going by distances", "shortest_distances_Å": {"its N to an inhibitor's H": 2.57}, "height_of_its_Mo_above_the_undisturbed_layer's_highest_heavy_atom_Å": 4.0, "bader_charge_of_the_bound_molecule_e": 0.05, "binding_energy_eV": {"r²SCAN+rVV10": -0.52, "rev-vdW-DF2": -0.54, "optB88-vdW": -0.82, "spread": "0.30 eV (58%)"}, "vibrations": "estimated", "desorption": {"log10_rate_constant_per_second": {"r²SCAN+rVV10": ["at once", "at once", "at once"], "rev-vdW-DF2": ["at once", "at once", "at once"], "optB88-vdW": [10.2, 11.8, 12.9]}}}, "fastest_reaction_by_r²SCAN+rVV10_at_250_C": {"equation": "Mo(NMe₂)₄ → C₈H₂₃MoN₄* + H*, by C–H scission", "doubts": ["Its way in between the inhibitors wasn't followed all the way from the gas, and may have a higher point.", "Some of these results are doubtful; see the notes after them."], "sort": "scission of one of its C–H bonds", "lengths_at_its_top_Å": {"C–H, parting": 1.79}, "reaction_energy_eV": {"r²SCAN+rVV10": 0.51, "rev-vdW-DF2": 0.79, "optB88-vdW": 0.5, "spread": "0.29 eV (57%)"}, "vibrations": "estimated", "log10_prefactor_per_second_at_250_C": 10.2, "notes_on_the_results": {"doubts": ["Its saddle wasn't followed down to the reactants and the products.", "Its product has a MoC₈H₂₃N₄ with no bond to the face or the layer. Whether that would stay wasn't calculated."]}}}, "SiO₂": "It wasn't calculated, since this layer isn't shown to stay at any of these temperatures, by any of the methods."}, "comparison": {"about": "These are calculated steps on ideal slabs, and no forecast of whether or where a film grows, even where the methods agree. A rule that we built on such steps called 22 of 50 published cases of selective deposition rightly (44%), where always saying “no selectivity” gets 25. What follows comes from the same states as the rates above. The precursor's uptake is how often an empty site gains it for at least a second. Where the bound molecule stays that long, every collision is assumed to count, less any that a calculated saddle before that state turns back. Otherwise it's the collisions times the chance of its likeliest reaction that leaves its central atom there. It has a range where a product can fall back or carry that atom off, or where the whole molecule, if it ignored its neighbours, would fill most sites but leaves within a second, as the further step that uses that state up takes a second or no time. Where r²SCAN+rVV10 has a by-product leave within that second, its calculated exit is the further step, and gives no range. By our own criterion the inhibitor stays where a lone molecule takes the layer's form within 100 s at 100 Pa, and then can't return to the gas within a second. A form that loses an H to a metal, or an acidic one to a bare metallic nitride's N or a metal's adsorbed O (whose hop to the metal is assumed), stays instead unless it's over 0.2 eV uphill in free energy, with that H adsorbed or gone as H₂ at 0.1 Pa, and always where we lack the H's energy. The layer is then taken to be complete, unless heat removes one of its molecules, or takes one over the top of a scission on a metal (other than a β hydrogen's), within a second, which may only thin it, and the precursor then has no rate. Nor has it where a form that wouldn't last crosses such a top, or loses one of two fragments other than H, sooner than it returns to the gas. Otherwise, where no form stays the surface is taken to be clean, though a few molecules may still break there, and where only another form does, whose layer wasn't calculated, the precursor has no rate. A layer is full by our own cut-off on what a further molecule gains, and a missing molecule's site is as it was before the inhibitor came. Further bonds, cross-links and reactions of a molecule's leftover ligands are left out, and only a few sorts of loss were searched. A form that has given off a by-product is assumed not to return, though on a hydroxylated oxide it might, by taking a neighbouring OH's proton.", "the_inhibitor's_fate": {"Mo(110)": {"r²SCAN+rVV10": ["thins or decomposes", "thins or decomposes", "thins or decomposes"], "rev-vdW-DF2": ["thins or decomposes", "thins or decomposes", "thins or decomposes"], "optB88-vdW": ["thins or decomposes", "thins or decomposes", "thins or decomposes"]}, "SiO₂": {"r²SCAN+rVV10": ["reacts too slowly to stay", "reacts too slowly to stay", "reacts too slowly to stay"], "rev-vdW-DF2": ["reacts too slowly to stay", "reacts too slowly to stay", "reacts too slowly to stay"], "optB88-vdW": ["reacts too slowly to stay", "reacts too slowly to stay", "reacts too slowly to stay"], "HSE06-D3(BJ)": ["reacts too slowly to stay", "reacts too slowly to stay", "reacts too slowly to stay"], "ωB97M-V": ["reacts too slowly to stay", "reacts too slowly to stay", "reacts too slowly to stay"]}}, "log10_of_the_precursor's_uptake_on_Mo(110)_over_that_on_SiO₂": {"without the inhibitor": {"r²SCAN+rVV10": [0.0, 0.0, 0.0], "rev-vdW-DF2": [0.0, 0.0, 0.0], "optB88-vdW": [0.0, 0.0, 0.0], "spread": [0.0, 0.0, 0.0]}}, "at_250_C": {"without the inhibitor": "By r²SCAN+rVV10, on Mo(110) the precursor binds by 4.3 eV and stays, and is assumed to be taken up at every collision, which is an upper limit, as any barrier on its way in is left out. On Mo(110) its bound state already has a bond far longer than in the gas, and so is partly reacted. On SiO₂ the precursor is taken up by reacting (O–H* + Mo(NMe₂)₄ → O–Mo(NMe₂)₃* + HNMe₂), at about 10^4 s⁻¹. On SiO₂ DFT didn't search for a barrier on the way to that path's start, so the rate may be too high. Its calculated uptake is within tenfold on the two by all 3 methods. It's over 1 s⁻¹ on both by all 3 methods."}}, "run_times": {"about": "Measured hours of all the calculations that this pair draws on, most of which other records share. A card is a GPU.", "programs": ["dft", "dft", "PET-MAD-S 1.6.0", "dft-python", "simple-dftd3 1.7"], "r²SCAN+rVV10": {"core_hours": 1899.15}, "rev-vdW-DF2": {"core_hours": 250.83}, "optB88-vdW": {"core_hours": 281.1}, "HSE06-D3(BJ)": {"core_hours": 0.26, "card_hours": 0.12}, "ωB97M-V": {"core_hours": 0.71, "card_hours": 0.23}, "searches, and other runs": {"core_hours": 719.03, "card_hours": 0.25}}}